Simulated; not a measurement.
{"formula": "NaIrCl6", "space_group": "C2/c", "property": "altermagnetism and spin splitting", "method": {"name": "r²SCAN+rVV10", "program": "dft", "known_error": "Its classing of a given order agreed with a second analysis for all 137 antiferromagnets in our tests, so it is as sure as the calculated order and structure."}, "notes": ["The values leave out spin–orbit coupling.", "The remaining notes are on the crystal's structure and ground state.", "The ground state's band edges weren't searched for again with spin–orbit coupling, so its gap with that may be too wide. The ground state's two gaps alone don't show whether spin–orbit coupling has inverted the bands.", "Without a U, the gap in r²SCAN+rVV10 of a compound with moments on an open d shell can be several times too narrow.", "The magnetic orders were compared without spin–orbit coupling, which is strong on Ir, and can change which is lowest.", "r²SCAN+rVV10 can choose the wrong magnetic order, or give one to a crystal that really has none."], "caution": "The crystal's structure or ground state is in some doubt; see the notes after the results.", "values": {"is_altermagnet": false, "largest_spin_moment_within_a_sphere_μB": 0.78, "best_other_order_less_best_altermagnet_meV_per_magnetic_atom": -25}, "structure": {"cell": {"a": 9.077, "b": 7.732, "c": 10.762, "beta": 80.2}, "sites": [["Na", "4e", 0, 0.01, 0.25], ["Ir", "4c", 0.25, 0.25, 0], ["Cl", "8f", 0.0177, 0.3329, 0.0946], ["Cl", "8f", 0.1811, 0.2808, 0.8027], ["Cl", "8f", 0.1772, 0.0367, 0.5093]], "relaxed_in": "r²SCAN+rVV10", "starting_structure": "a calculated one from the Alexandria database"}, "ground_state": {"method": "r²SCAN+rVV10", "program": "dft", "energy_above_hull_meV_per_atom": 21, "magnetic_order": "antiferromagnetic"}, "notes_on_the_results": {"notes": ["In the calculated order, spins are opposed in all of the Ir–Ir pairs at 5.96 Å and in all at 6.42 Å. The real crystal's pattern can be another.", "It isn't an altermagnet, since a translation takes one spin's atoms to the other's, which makes the two spins' bands the same at every k-point. Of the orders that were searched, the best altermagnet lies 25 meV per Ir higher. That compares the best order of each sort on the structure and k-points of the search's rougher runs, and so leaves out what each gains by relaxing.", "The remaining notes are on the crystal's structure and ground state.", "The crystal's relaxation moved far from the starting structure.", "By the formula's charges, its Ir has four 5d electrons, and in an octahedron spin–orbit coupling usually leaves such an ion with no moment (J = 0). So the real crystal may well have no moments on Ir, and no order of them. In our tests K₂OsBr₆ and Ba₂YIrO₆ kept their moments even with the coupling, though both are really non-magnetic (Warzanowski et al., doi:10.1103/PhysRevB.108.125120, 2023; and Hammerath et al., arXiv:1707.06027, 2017)."]}}